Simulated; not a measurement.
{"molecule": "AlBr", "what": "The cross section and rate for the ionisation of aluminium monobromide by electrons, with its polarisability, in the gas", "formula": "AlBr", "about": "Each species is calculated as one molecule in vacuum, in its lowest form found. Molecules are chosen to fill series, and some have never been made.", "series": ["The ions of MBr, in the gas", "The ions of AlX, in the gas", "The ions of AlHₙBr, in the gas", "The ions of AlMeₙBr, in the gas", "The ions of AlFₙBr, in the gas", "The ions of AlClₙBr, in the gas", "The ions of AlBrₙ, in the gas", "The ions of AlBrIₙ, in the gas"], "method": {"structure": "The lowest form found of the neutral, a singlet, from starts that the learned potential OrbMol-v2 proposed. It was relaxed in ωB97X-D3(BJ), in PySCF.", "cross_section": "The binary-encounter-Bethe (BEB) model of Kim and Rudd (Phys. Rev. A 50, 3954), a formula with no fitted constant, on the binding and kinetic energies of Hartree–Fock orbitals from PySCF 2.15.1. Those are in def2-TZVP. The level with the largest share (95%) of the orbital that ωB97X-D3(BJ)'s ion lacks is moved to ωB97M-V's vertical ionisation energy, as is any that lies above that, and the others keep Hartree–Fock's energies, which are often too deep. The rates depend strongly on those levels, so they're rougher than the peak. It's the total over all the ions that a collision gives, but leaves out excitation followed by autoionisation. Orbitals of like energies are listed together. Atoms beyond Ne have that basis uncontracted, and SBKJC core potentials, after Huo and Kim (Chem. Phys. Lett. 319, 576). Ionisation from those cores is left out.", "on_G₀W₀'s_levels": "The same sum, on ωB97X-D3(BJ)'s orbitals in that basis, with their binding energies from PySCF's G₀W₀ (density-fitted, by analytic continuation), and with no level moved. Each estimates a band of the photoelectron spectrum, without spin–orbit coupling, though beyond about 20 eV a real band often breaks up into satellites. Levels that DFT puts deeper than 40 eV only keep DFT's energies, and are marked so. A level's make-up is Löwdin's, in the free atoms' orbitals.", "dipole_and_polarisability": "ωB97M-V without its VV10 term, in PySCF, with all electrons in x2c-TZVPPall and diffuse functions. The polarisability is the electronic part alone, from the dipole in small static fields."}, "checks_against_measurements": ["On 13 measured peak cross sections of main-group molecules (etchants, CO2 and halides of Si, Ga, Ge and Sn), BEB on Hartree–Fock's levels is off by a mean of 1.54 Å² (20.6%), and it misses the limits that were set beforehand (20% in values, 50% in their differences, and 85% of those with the right sign). Its mean signed error is -9.8%, and its largest is 3.71 Å². Its differences between related molecules are 38% off, and 10 of the 11 that are clearly not zero have the right sign. On those 13, BEB on G₀W₀'s levels is off by 22.7%, and misses the limits too. On 7 more (alcohols, oxides of nitrogen and C2H2), which are too few to judge, the two are off by 12.5% and 20.6%, or 16.1% and 19.5% with a rough value for SiMe4.", "The rates, and the cross sections away from the peak, aren't checked.", "On 240 measured photoelectron bands up to 20 eV, of 50 small closed-shell molecules with no metal (matched in order), G₀W₀ is off by a mean of 0.24 eV (1.6%) and at most 1.0 eV, which passes the limit of 3% that was set beforehand. On 58 measured first bands of closed shells, many with heavy atoms, G₀W₀ is off by a mean of 0.15 eV (1.3%) and at most 0.5 eV, which passes the limit of 3% that was set beforehand. Radicals' aren't checked.", "On 16 measured polarisabilities (of hydrides, halides, three metallocenes and OsO4), ωB97M-V is off by a mean of 0.31 Å³ (3.6%), which passes the limit of 6% that was set beforehand, as do its trends. It had no case like this one, so this counts as unchecked."], "vertical_ionisation_energy_eV": {"ωB97M-V": 9.16, "PBE0-D3(BJ)": 9.03, "r²SCAN-D4": 8.9, "B2GP-PLYP-D3(BJ)": 9.04, "CCSD(T)": 9.16}, "Hartree–Fock_orbitals_[binding_eV,kinetic_eV,electrons]": [[8.8, 9.8, 2, "moved to the ionisation energy"], [11.4, 16.7, 4], [14.0, 13.7, 2], [27.6, 12.9, 2]], "BEB_cross_section_Å²": {"10 eV": 0.24, "12 eV": 0.978, "15 eV": 2.55, "20 eV": 4.69, "30 eV": 6.81, "50 eV": 7.83, "70 eV": 7.61, "100 eV": 6.88, "200 eV": 4.93, "500 eV": 2.67, "1000 eV": 1.57}, "its_peak": {"eV": 52, "Å²": 7.84}, "BEB_rate_coefficient_for_Maxwellian_electrons_m³_per_s": {"kT = 2 eV": {"value": 4.8e-16, "with_the_methods'_highest_and_lowest_ionisation_energies": [4.8e-16, 5.5e-16]}, "kT = 3 eV": {"value": 3.3e-15, "with_the_methods'_highest_and_lowest_ionisation_energies": [3.3e-15, 3.6e-15]}, "kT = 5 eV": {"value": 1.8e-14, "with_the_methods'_highest_and_lowest_ionisation_energies": [1.8e-14, 1.9e-14]}, "kT = 10 eV": {"value": 7.3e-14, "with_the_methods'_highest_and_lowest_ionisation_energies": [7.3e-14, 7.6e-14]}}, "on_G₀W₀'s_levels": {"G₀W₀_levels_[binding_eV,kinetic_eV,electrons,make-up]": [[9.2, 10.8, 2, "56% Al 3s, 25% Br 4p"], [10.9, 16.8, 4, "93% Br 4p"], [13.4, 13.0, 2, "62% Br 4p, 33% Al 3s"], [23.6, 13.1, 2, "87% Br 4s"]], "BEB_cross_section_Å²": {"10 eV": 0.227, "12 eV": 1.09, "15 eV": 2.78, "20 eV": 4.99, "30 eV": 7.24, "50 eV": 8.3, "70 eV": 8.04, "100 eV": 7.25, "200 eV": 5.18, "500 eV": 2.8, "1000 eV": 1.64}, "its_peak": {"eV": 52, "Å²": 8.3}, "BEB_rate_coefficient_for_Maxwellian_electrons_m³_per_s": {"kT = 2 eV": 5.1e-16, "kT = 3 eV": 3.5e-15, "kT = 5 eV": 1.9e-14, "kT = 10 eV": 7.8e-14}, "agreement": "Its first level, at 9.18 eV, is within 1% of ωB97M-V's vertical ionisation energy without its spin–orbit shift. Its peak is 6% above that on Hartree–Fock's levels, and its rate at kT = 3 eV is 7% above theirs."}, "in_ωB97M-V": {"dipole_moment_D": 1.96, "mean_polarisability_Å³": 9.08}, "atoms_in_ωB97X-D3(BJ)_Å": "Al 0.000 0.000 0.000; Br -0.880 1.331 1.658", "run_times": ["ωB97X-D3(BJ) relaxations of a neutral species, with its vibrations, and its single points in four functionals and with spin–orbit coupling, and its ions at that structure, its Hartree–Fock orbitals and its dipole in small fields, in PySCF (2 atoms): 66 s on 4 vCPUs (AMD EPYC).", "ωB97X-D3(BJ) single points of a neutral and its cation, with the neutral's Hartree–Fock orbitals and G0W0 levels, in PySCF (2 atoms): 26 s on 4 vCPUs (Intel Xeon)."]}